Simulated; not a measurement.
{"formula": "Bi2ZnTiO6", "space_group": "P4mm", "property": "band gap", "method": {"name": "HSE06, without phonons or spin–orbit coupling, but for the values that name the coupling", "program": "dft", "known_error": "In our tests on 25 oxides of early transition metals to which it gave 2 to 4 eV, HSE06 missed the measured gap, mostly an edge of absorption, by 0.4 eV on average, and was usually too wide."}, "notes": ["The change that spin–orbit coupling makes to the gap is from HSE06 made self-consistent with it."], "values": {"band_gap_eV": 2.16, "gap_type": "indirect", "valence_top_at": "M", "conduction_bottom_at": "Γ", "least_direct_gap_eV": 3.24, "least_direct_gap_at": "Γ", "band_gap_with_spin_orbit_eV": 1.95, "least_direct_gap_with_spin_orbit_eV": 2.98}, "structure": {"cell": {"a": 3.748, "c": 9.48}, "sites": [["Bi", "1a", 0, 0, 0], ["Bi", "1a", 0, 0, 0.468], ["Zn", "1b", 0.5, 0.5, 0.2083], ["Ti", "1b", 0.5, 0.5, 0.6852], ["O", "1b", 0.5, 0.5, 0.4124], ["O", "1b", 0.5, 0.5, 0.8644], ["O", "2c", 0.5, 0, 0.1252], ["O", "2c", 0.5, 0, 0.6244]], "relaxed_in": "r²SCAN+rVV10", "starting_structure": "a calculated one from the Materials Project"}, "ground_state": {"method": "r²SCAN+rVV10", "program": "dft", "energy_above_hull_meV_per_atom": 69, "band_gap_eV": 1.12, "band_gap_with_spin_orbit_eV": 0.92, "magnetic_order": "none"}, "notes_on_the_results": {"notes": ["The remaining notes are on the crystal's structure and ground state.", "Another structure of this formula, one from the Materials Project in space group Cm, lies 28 meV per atom below the crystal."]}, "run_times": {"this_property": ["HSE06 single point with band energies, 2 runs (10 atoms): 11 s (36 k-points, bands at 2 k-points) and 12 s (147 k-points, bands at 3 k-points) on 16 vCPUs.", "HSE06+SOC single point with band energies (10 atoms, 36 k-points, bands at 2 k-points): 2.2 min on 16 vCPUs (Intel Xeon).", "Together these used 41 vCPU-minutes."]}}